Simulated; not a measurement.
{"formula": "PtCd2Ga", "space_group": "P6_3/mmc", "property": "relaxed structure and formation energy", "method": {"name": "r²SCAN", "program": "our DFT code", "known_error": "On alloys and other crystals with few anions or none in our tests, it missed measured formation enthalpies by 0.05 eV per atom and volumes by 1.5% on average. Its competing phases and elements may have used any of our builds. Put on one zero, their energies agreed within 0.13 meV per atom in nine of ten, but about one magnetic run in fifty ended in another state."}, "notes": ["A learned potential took the relaxation's first steps, and DFT finished it. No distortion of lower symmetry was looked for, except any that an order of spins or orbitals brings, so the crystal may be unstable against one.", "The values with spin–orbit coupling rest on a further run, with no atom moved. All the others leave it out. In our tests on six compounds, our DFT code and VASP differed by 0.01 eV per atom on average in the coupling's effect on the formation energy.", "The hull is built from a list of measured and predicted phases of these elements, in the same method. Most of those were relaxed by a learned potential and then loosely by DFT, which in a few left the potential's cell as it was.", "In our tests the cohesive energies of 22 transition metals missed by 0.4 eV per atom on average, and a compound carries its elements' errors in proportion.", "The states at the Fermi level are averaged over about 0.1 eV.", "The formation energy is relative to fcc Pt, hcp Cd and α-Ga.", "Our list of phases has no other structure of this formula, so none was compared."], "structure": {"cell": {"a": 4.386, "c": 8.903}, "sites": [["Pt", "2c", "1/3", "2/3", 0.25], ["Cd", "4f", "1/3", "2/3", 0.5765], ["Ga", "2b", 0, 0, 0.25]], "relaxed_in": "r²SCAN", "before_relaxation": {"source": "a calculated one from the Alexandria database", "space_group": "P6_3/mmc", "cell": {"a": 4.436, "c": 8.973}, "sites": [["Pt", "2c", "1/3", "2/3", 0.25], ["Cd", "4f", "1/3", "2/3", 0.5763], ["Ga", "2b", 0, 0, 0.25]]}}, "values": {"formation_energy_eV_per_atom": -0.419, "energy_above_hull_meV_per_atom": 0, "cohesive_energy_eV_per_atom": 3.08, "band_gap_eV": 0.0, "states_at_fermi_level_per_eV_per_atom": 0.18, "unenhanced_sommerfeld_coefficient_mJ_per_K2_per_mol_of_atoms": 0.43, "density_g_per_cm3": 10.97, "volume_Å3_per_atom": 18.54, "magnetic_order": "none", "formation_energy_with_spin_orbit_eV_per_atom": -0.404, "band_gap_with_spin_orbit_eV": 0.0, "states_at_fermi_level_with_spin_orbit_per_eV_per_atom": 0.19, "dimensions_of_bonding": 3, "is_polar": false, "nearest_neighbours_Å": {"Pt–Ga": 2.53, "Cd–Cd": 2.88}, "neighbours": {"Pt": "3 Ga at 2.53 Å and 8 Cd (2 at 2.91 and 6 at 2.97 Å)", "Cd": "4 Cd (3 at 2.88 and 1 at 3.09 Å), 4 Pt (1 at 2.91 and 3 at 2.97 Å) and 3 Ga at 2.97 Å", "Ga": "3 Pt at 2.53 Å and 6 Cd at 2.97 Å"}, "lowest_mixture_of_other_formulas": [{"formula": "PtCd4", "space_group": "Im-3m", "share_of_atoms": 0.625, "formation_energy_eV_per_atom": -0.263, "structure_is_by_analogy": true}, {"formula": "PtGa2", "space_group": "Fm-3m", "share_of_atoms": 0.375, "formation_energy_eV_per_atom": -0.63, "structure_is_from": "the Materials Project"}], "energy_above_that_mixture_meV_per_atom": -18}, "notes_on_the_results": {"notes": ["The relaxed crystal is itself among the listed phases, one from Alexandria.", "No lower state came from starting with parallel spins."]}, "run_times": {"relaxation_and_ground_state": ["The learned potential PET-MAD, first guess at the structure, which DFT may not use (8 atoms): 12 s on 4 vCPUs (AMD EPYC).", "Our DFT code, r²SCAN single point, 5 runs (8 atoms): from 7 s (75 k-points, spin-polarised) to 13 s (726 k-points) on 4 vCPUs (Intel Xeon), summing to 47 s.", "Our DFT code, r²SCAN relaxation (8 atoms, 405 k-points, 6 steps): 18 s on 4 vCPUs (Intel Xeon).", "Our DFT code, r²SCAN relaxation (8 atoms, 726 k-points, 4 steps): 5 s on 16 vCPUs (AMD EPYC).", "Our DFT code, r²SCAN single point with band energies (8 atoms, 405 k-points, bands at 147 k-points): 25 s on 4 vCPUs (Intel Xeon).", "Our DFT code, r²SCAN single point with density of states (8 atoms, 196 k-points, 1,568-point k-mesh for the density of states): 18 s on 4 vCPUs (Intel Xeon).", "Our DFT code, r²SCAN+SOC single point with density of states (8 atoms, 196 k-points, 1,568-point k-mesh for the density of states): 11 s on 16 vCPUs (AMD EPYC).", "Together these used 12 vCPU-minutes."]}}